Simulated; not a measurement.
{"material": "amorphous Si₄₈Al₃₂B₂₀ oxide", "nominal_atomic_percent": {"Al": 11.68, "B": 7.3, "O": 63.5, "Si": 17.52}, "how_its_cells_were_made": "The learned potential PET-MAD-S 1.6 cooled 6 melts of about 100 atoms (starting temperature 4100 to 4400 K) at 110 to 120 K/ps, with its pressure corrected to DFT's, to 45% of their starting temperature, and then to 300 K in a few ps. VASP, in r²SCAN+rVV10 without spin, then relaxed each glass's atoms and volume at 0 K. Springs kept the hot anions from pairing. So fast a quench leaves more disorder than a real glass has, and the composition may really crystallise or unmix.", "caution": "Some of these results are doubtful; see the notes after them.", "cells": 6, "density": {"method": "The volume that VASP's r²SCAN+rVV10 gave after the learned potential's quench.", "known_error": "It was 4% from the measured density (root mean square) in 45 oxide glasses and dense films.", "g_per_cm3": 2.33}, "thermal_conductivity": {"method": "Calculated by the harmonic theory of Allen and Feldman, in r²SCAN+rVV10 without spin, by our plane-wave PAW DFT code. That relaxed each cell's atoms again at its volume, to 0.003 eV/Å, and found its force constants by perturbation theory, at 500 eV and Γ. They were interpolated to 4×4×4 wavevectors, with the long-ranged forces of the Born charges. A mode's diffusivity sums its couplings to the others by the heat flux, and we gave that sum's delta function a Gaussian's standard deviation of 1.5 to 1.7 meV, which is four spacings of the lower half of the modes. The modes have Bose–Einstein statistics, and the structure is frozen at every temperature. Anharmonicity, the long free paths of sound waves, any electrons' heat and a film's interfaces are left out.", "known_error": "It usually reads low, and it failed its check on films. For about 55 bulk oxide glasses at room temperature, it gave a median 0.8 of the measured value, and 0.65 to 1.1 for eight in ten. About a quarter of those were measured as diffusivities, which we multiplied by our own heat capacities. For 19 oxide and nitride films the median was 0.8 too, but that range was 0.5 to 1.6, and it predicted the changes between one laboratory's films no better than assuming none. In–Zn and In–Ga–Zn oxides read 0.45 to 0.75, and no oxide of Hf or Zr could be checked. Other temperatures are nearly unchecked, and the cold values can be much lower still, as Si₃N₄'s was at 100 K.", "numerical_tests": "In tests on three to fourteen oxide cells each, other k-points, a higher cutoff or HSE06 moved the value at 300 K by under 2%. Twice the atoms moved Al₂O₃'s by 2%, and SiO₂'s by −1 ± 8%. VASP's force constants, with our own sum, agreed within 3% in two cells.", "at_300_k_w_per_m_k": 0.851, "its_standard_error_over_the_cells": 0.02, "by_cell_at_300_k_w_per_m_k": {"1": 0.821, "2": 0.808, "3": 0.821, "4": 0.876, "5": 0.868, "6": 0.913}, "thermal_diffusivity_at_300_k_mm2_per_s": 0.471, "by_temperature_w_per_m_k": {"100 K": 0.411, "150 K": 0.578, "200 K": 0.698, "250 K": 0.785, "300 K": 0.851, "400 K": 0.94, "500 K": 0.996, "600 K": 1.03}}, "minimum_thermal_conductivity": {"method": "Cahill and Pohl's formula, for comparison, with the speeds of sound from Voigt's averages of VASP's r²SCAN+rVV10 elastic constants. For those a learned potential proposed how the ions follow a strain.", "known_error": "For about 75 oxides and nitrides, the value at 300 K was a median 1.0 times the measured one, and 0.7 to 1.6 for eight in ten. Such cells' Young's moduli average about a fifth under the measured ones, so the speeds are probably a tenth low.", "longitudinal_and_transverse_speeds_km_per_s": [6.0, 3.53], "at_300_k_w_per_m_k": 1.1, "at_high_temperature_w_per_m_k": 1.3}, "thermodynamics": {"method": "Our harmonic sums over the same r²SCAN+rVV10 modes of our DFT code, at constant volume.", "known_error": "They weren't checked against measurements. They leave out anharmonicity, expansion, the glass transition and the configurational entropy.", "heat_capacity_j_per_g_k": {"100 K": 0.273, "150 K": 0.431, "200 K": 0.566, "250 K": 0.68, "300 K": 0.776, "400 K": 0.922, "500 K": 1.02, "600 K": 1.09}, "vibrational_entropy_at_300_k_j_per_k_and_mole_of_atoms": 13.9, "zero_point_energy_mev_per_atom": 105.0}, "vibrations": {"method": "Our sums over the same harmonic r²SCAN+rVV10 modes and Allen–Feldman diffusivities of our DFT code, with the cells pooled. A participation ratio is 1 where all atoms share a mode's energy equally.", "known_error": "They weren't checked against measurements. In four cells of various glasses, VASP's wavenumbers agreed within about 5 cm⁻¹ (root mean square). So small a cell describes the lowest band poorly, and overstates a localised mode's participation ratio.", "columns": ["per cent of the modes", "their mean diffusivity in mm²/s", "per cent of the conductivity at 300 K", "their mean participation ratio at Γ", "per cent of the infrared intensity at Γ, by the Born charges of every cell"], "by_wavenumber_per_cm": {"0 to 100": [5.6, 0.862, 17.0, 0.44, 0.1], "100 to 200": [11.8, 0.656, 26.6, 0.47, 0.6], "200 to 300": [12.1, 0.532, 20.5, 0.45, 2.0], "300 to 400": [12.6, 0.423, 15.2, 0.46, 5.1], "400 to 500": [9.9, 0.332, 8.2, 0.42, 6.8], "500 to 600": [7.1, 0.282, 4.2, 0.35, 5.0], "600 to 700": [7.7, 0.279, 3.6, 0.29, 6.6], "700 to 800": [7.0, 0.251, 2.4, 0.28, 6.7], "800 to 900": [5.2, 0.137, 0.8, 0.18, 8.2], "900 to 1000": [3.9, 0.065, 0.2, 0.1, 7.3], "1000 to 1100": [6.1, 0.151, 0.5, 0.13, 19.6], "1100 to 1200": [6.0, 0.216, 0.6, 0.15, 13.9], "1200 to 1300": [1.9, 0.156, 0.1, 0.07, 5.9], "1300 to 1400": [1.2, 0.125, 0.0, 0.05, 4.3], "1400 to 1500": [1.1, 0.13, 0.0, 0.03, 4.7], "1500 to 1600": [0.8, 0.071, 0.0, 0.03, 3.2], "1900 to 2000": [0.1, 0.011, 0.0, 0.02, 0.2]}}, "dielectric_response": {"method": "Perturbation theory in r²SCAN+rVV10 by our DFT code, on a shifted 2×2×2 mesh, with the ions' part from the harmonic modes at Γ. One soft mode can dominate that part in a cell, so these are medians over every cell.", "known_error": "These weren't themselves checked against measurements. In 356 oxide cells both constants were a median 2% above those of a method in VASP, whose static constant erred by about 25% against measured oxides. That one was 1.6 to 1.8 times too high for five of nine films with much La or Zr, and only 0.4 to 0.6 of the four highest measured constants, those of Nb₂O₅, SrTa₂O₆, LaLuO₃ and a bismuth borate.", "electronic_dielectric_constant": 2.26, "static_dielectric_constant": 4.69, "mean_born_charges_e": {"Al": 2.68, "B": 2.18, "O": -1.62, "Si": 3.18}}, "notes_on_the_results": {"caution": ["In these cells, as last relaxed in r²SCAN+rVV10 by our DFT code, boron has only two neighbours within 2 Å at 1 of 44 sites. The learned potential's fast quench often leaves such atoms, which a real glass needn't have. In r²SCAN+rVV10, cells with them typically have a harmonic mode at 1,800 to 2,100 cm⁻¹, which cells without them lack."]}, "run_times": ["r²SCAN+rVV10 relaxation, perturbation theory with a field and Allen–Feldman sums in our DFT code, 6 runs (96 to 104 atoms): 360 to 471 s each on 16 vCPUs (AMD EPYC)."]}